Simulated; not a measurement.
{"film": "amorphous In–Ga–Zn oxide (In:Ga:Zn = 1:2:1)", "defect": "an oxygen vacancy", "method": "Plane-wave PAW DFT in VASP 6.6.1, with the potentials In_d, Ga_d_GW, Zn, O and H, at 450 eV, in a periodic amorphous cell of about 72 metal atoms, made self-consistent at the one k-point (¼, ¼, ¼). Each run begins with a rough one in PBEsol, which in a charged cell gives a BRMIX warning, as it starts from neutral atoms. Every run is a single point at a structure that r²SCAN relaxed in our DFT code, in a cell that a learned potential had quenched. A defect's structure is a minimum from a search about one site. It needn't be the lowest there, nor its charge the stable one. The cell has one defect for about 100 O, and a uniform background cancels any charge. Its O are matched to the perfect film's by the least movement, which also names any vacant site, and a distance from the defect is from the nearest of that site and its H. r²SCAN and LAK are meta-GGAs, and HSE06 is a screened hybrid. A shift is a core electron's binding energy, as XPS sees it, less its element's mean in the perfect cell. An initial-state shift has no hole, and is that of the depth of r²SCAN's 1s level, for the metals too. A shift with the hole comes from the cost in total energy of taking an electron from one atom's O 1s, In 3d, Ga 2p or Zn 2p shell and out of the cell, while the valence electrons relax, without spin, and the atoms and the other core electrons are held. That cost less the 1s level's depth is set against its mean over eight O, or two atoms of that metal, drawn at random from the perfect cell, and the difference is added to the initial-state shift. A defect's cell is aligned with the perfect one on the levels of the half of the atoms that lie furthest from the defect. The atoms described are any hydroxyl's O, the nearest metal to any H on metal and, where electrons are trapped, the nearby metal or pair of metals whose spheres gain most s electrons in r²SCAN. Beside an H, those must also match the metals that hold the electrons in our DFT code. If that leaves no O or no metal, the most changed one is added, which is that within 4 Å whose 1s level the defect moves most, up or down. In, Ga and Zn count as bonded to O within 2.65, 2.35 and 2.5 Å, and to H within 2.45, 2.2 and 2.25, and H to O within 1.3.", "film's_making": "The film is modelled by 8 cubic, periodic and stoichiometric cells of 171 atoms, with no surface and no hydrogen of their own. A learned potential cooled each from a melt, at 10 K/ps from 1,900 to 700 K, at no pressure. r²SCAN relaxed the cells to zero pressure, though a cube keeps a shear stress of about 1 GPa, and aged them: it put a vacancy (neutral, and +2) or a proton at each O, or a hydride beside each metal atom, relaxed, undid that and relaxed again, and kept any form that was over 0.04 eV lower with no O–O or metal–metal bond. A wider search can still find lower ones. A sputtered or ALD film isn't made so, and its structure may differ.", "known_errors": "An initial-state shift can have the wrong sign beside a defect: in our first 450 or so defects, r²SCAN's hole added 0.4 to 1.0 eV at a hydroxyl, and took 0.3 to 1.0 eV from a metal with trapped electrons, 0.2 ± 0.1 from a hydride's metal and 0.1 ± 0.2 from an O beside a vacancy. Beside a charged defect that was alone, with no free carriers, the shifts would be roughly 0.2 eV higher for each positive charge and lower for each negative one, which can be 100% of them, and that isn't added. The few drawn atoms leave the zero of the shifts with a hole unsure by about 0.04 eV, or 8% of a shift of 0.5 eV. In five defects' cells, a cutoff of 600 eV or four k-points moved r²SCAN's shifts by at most 0.01 eV, or 2% of their mean size. Between gases, such shifts were within about 5% of those of PySCF with all electrons, though each metal had only two or three gases. No larger cell was tried, and no second code has repeated a film.", "lab_check": "Against hydroxyls' measured O 1s shifts in eight crystalline hydroxides and oxyhydroxides, r²SCAN's were 14% (0.16 eV) off on average, mostly too small, which passes our bar of 25%. LAK's and HSE06's were 12% off. In amorphous InGaZnO₄, ZnGa₂O₄ and ZnAl₂O₄, seven separations of O 1s from a metal's line, less the same in that metal's own oxide, were 92% (0.23 eV) off in r²SCAN, which misses that bar, though the sources themselves scatter by 0.1 to 0.3 eV. The shifts of metal–metal bonds in GaSe and InSe had the right sign and were 33% too small, but are too few for a test. No shift at a vacancy or a hydride was checked.", "series": "XPS shifts: oxygen vacancies in amorphous In–Ga–Zn oxide (In:Ga:Zn = 1:2:1)", "cell": {"name": "cell 6, site 119", "atoms_with_no_defect": "In18 Ga36 Zn18 O99", "side_Å": 13.02, "film's_density_g/cm³": 5.66}, "charge": "0", "metals_about_the_vacant_site_in_the_perfect_film": "InGa2", "atoms_within_4_Å_of_the_defect_or_described_below,_by_their_numbers_in_this_cell,_xyz_in_Å": "the vacant site: 0.00 0.00 0.00; Ga 25: 1.32 -0.70 -0.27; Ga 53: -0.82 -1.42 0.74; O 87: 2.31 0.92 -0.49; O 140: -2.08 1.47 0.55; O 134: -1.07 -0.58 2.46; O 95: -2.49 -1.46 -0.05; In 9: -1.02 2.57 -0.84; In 4: -0.92 1.58 2.30; O 83: 0.03 -1.02 -2.79; O 104: 2.67 -1.35 0.99; O 130: 0.34 2.97 1.02; O 129: 1.98 -1.98 -1.52; Zn 64: -3.16 0.28 -0.65; O 75: -2.13 1.37 -2.14; O 169: -0.06 -3.06 1.31; Ga 49: 2.23 2.13 -1.89; Zn 55: 1.62 -2.54 2.20; O 99: 0.70 3.17 -1.86; Zn 57: 3.67 0.39 0.92; Ga 39: -0.12 -2.85 -2.57; In 14: -1.64 -0.10 -3.49", "atoms": [{"line": "O 1s of atom 129", "is": "the most changed O within 4 Å", "neighbours_(and_how_many_O_each_metal_has)": "Ga at 1.91 Å (3 O), In at 2.09 Å (6 O), In at 2.10 Å (6 O)", "from_the_defect_Å": 3.18, "in_the_perfect_film": "Ga at 1.85 Å (4 O), In at 2.10 Å (6 O), In at 2.11 Å (6 O)", "moved_from_there_Å": 0.07, "initial-state_shift_in_r²SCAN_eV": -0.1, "of_which_the_change_from_the_perfect_film_eV": -0.29, "shift_with_the_hole_eV": {"r²SCAN": -0.34, "LAK": -0.37, "HSE06": -0.33}}, {"line": "Ga 2p of atom 25", "is": "a metal with a share of the trapped electrons", "neighbours": "O at 1.91, 1.91 and 1.95 Å; nearest metal Ga at 2.48 Å", "from_the_defect_Å": 1.52, "in_the_perfect_film": "O at 1.81, 1.85, 1.86 and 1.88 Å; nearest metal Zn at 2.75 Å", "moved_from_there_Å": 0.42, "s_electrons_gained_in_r²SCAN": 0.09, "initial-state_shift_in_r²SCAN_eV": 0.0, "of_which_the_change_from_the_perfect_film_eV": 0.09, "shift_with_the_hole_eV": {"r²SCAN": -0.49, "LAK": -0.49, "HSE06": -0.54}}, {"line": "Ga 2p of atom 53", "is": "a metal with a share of the trapped electrons", "neighbours": "O at 1.85, 1.90 and 1.93 Å; nearest metal Ga at 2.48 Å", "from_the_defect_Å": 1.8, "in_the_perfect_film": "O at 1.82, 1.85, 1.88 and 1.89 Å; nearest metal Ga at 3.07 Å", "moved_from_there_Å": 0.23, "s_electrons_gained_in_r²SCAN": 0.07, "initial-state_shift_in_r²SCAN_eV": 0.02, "of_which_the_change_from_the_perfect_film_eV": 0.1, "shift_with_the_hole_eV": {"r²SCAN": -0.45, "LAK": -0.47, "HSE06": -0.5}}], "other_atoms_within_4_Å": {"columns": "the atom (and its neighbours), its distance from the defect in Å, its initial-state shift in r²SCAN, and the change in that from the perfect film, in eV", "rows": ["O 87 (Ga2Zn) 2.53 0.04 0.04", "O 140 (In2Zn2) 2.60 -0.24 0.21", "O 134 (In2Ga2) 2.75 0.33 -0.02", "O 95 (GaZn2) 2.89 -0.23 0.01", "In 9 (5 O, was 6 O) 2.89 -0.01 0.23", "In 4 (6 O) 2.94 -0.17 0.15", "O 83 (In2Ga) 2.97 -0.21 0.01", "O 104 (InGaZn2) 3.15 -0.11 -0.20", "O 130 (In3Ga) 3.16 0.07 0.07", "Zn 64 (4 O, was 5 O) 3.24 0.03 0.18", "O 75 (In2Zn2) 3.32 -0.36 0.05", "O 169 (InGaZn) 3.33 -0.19 -0.28", "Ga 49 (4 O) 3.61 -0.10 0.11", "Zn 55 (4 O) 3.73 -0.07 -0.10", "O 99 (InGaZn) 3.74 -0.15 0.04", "Zn 57 (4 O) 3.81 0.10 -0.03", "Ga 39 (4 O) 3.84 0.01 -0.04", "In 14 (4 O) 3.86 -0.19 0.11"]}, "initial-state_shifts_in_r²SCAN_of_the_cell's_98_O": {"mean_change_from_the_perfect_film_of_the_11_within_4_Å_eV": -0.03, "greatest_eV": {"here": 1.08, "at_the_same_sites_in_the_perfect_film": 1.08}, "number_over_+0.8_eV": {"here": 2, "at_the_same_sites_in_the_perfect_film": 3}}, "mean_seconds_for_one_hole_on_16_vCPUs,_with_the_last_two_starting_from_r²SCAN's_orbitals": {"the start in PBEsol": 261, "r²SCAN": 496, "LAK": 519, "HSE06": 2794}, "run_times": ["r²SCAN ground state, with core levels and field gradients, in VASP, 2 runs (170 to 171 atoms): 672 to 1,251 s each on 16 vCPUs (AMD EPYC).", "single points with a core hole in r²SCAN, then LAK, then HSE06, in VASP, 3 runs (170 atoms): 2,734 to 5,014 s each on 16 vCPUs (AMD EPYC, Intel Xeon).", "LAK ground state, with core levels and field gradients, in VASP (170 atoms): 963 s on 16 vCPUs (AMD EPYC).", "HSE06 ground state, with core levels and field gradients, in VASP (170 atoms): 3,299 s on 16 vCPUs (AMD EPYC)."]}